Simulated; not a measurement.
{"formula": "Ag2AlSnTe4", "space_group": "I-4", "property": "electric field gradients and quadrupole couplings", "method": {"name": "r²SCAN+rVV10", "program": "dft", "known_error": "In our tests on 74 crystals, none a known magnet or with a U, 83 quadrupole couplings lay typically 10% from the measured ones, but small ones can be far off, and in four salts with nearly degenerate d orbitals Fe's Mössbauer splittings were mostly 1.6 to 3 times too large."}, "notes": ["The gradients are for atoms at rest. Vzz is the tensor's principal value of largest size. A coupling is the size of eQVzz/h, for the isotope's tabulated quadrupole moment Q (Stone, IAEA, INDC(NDS)-0833, 2021). A site's number counts its element's sites in the structure's order.", "Spin–orbit coupling is left out, which can move the gradients at and beside Sn and Te. In our tests it moved some heavy elements' by next to nothing, and Bi's in Bi₂Se₃ by over half.", "The gradients are those of the magnetic state, whose order, uneven filling of the orbitals or slight distortion can give a site a gradient or an asymmetry that the structure's symmetry forbids. Where it makes a site's atoms differ, the largest is given. An NQR line leaves out the hyperfine field of that order, which would split it."], "caution": "Some of these results are doubtful; see the notes after them.", "values": {"sites": {"Ag1": {"Vzz_1e21_V_per_m2": 3.57, "asymmetry": 0.0}, "Ag2": {"Vzz_1e21_V_per_m2": -1.26, "asymmetry": 0.0}, "Al": {"Vzz_1e21_V_per_m2": 0.27, "asymmetry": 0.0, "Vzz_axis": "along c", "isotope": "27Al", "quadrupole_coupling_size_MHz": 0.946, "highest_NQR_line_MHz": 0.284}, "Sn": {"Vzz_1e21_V_per_m2": -1.45, "asymmetry": 0.0}, "Te": {"Vzz_1e21_V_per_m2": -22.2, "asymmetry": 0.83}}}, "structure": {"cell": {"a": 6.441, "c": 12.686}, "sites": [["Ag", "2a", 0, 0, 0], ["Ag", "2c", 0, 0.5, 0.25], ["Al", "2b", 0, 0, 0.5], ["Sn", "2d", 0, 0.5, 0.75], ["Te", "8g", 0.2272, 0.2512, 0.3843]], "relaxed_in": "r²SCAN+rVV10", "starting_structure": "a calculated one from the Alexandria database"}, "ground_state": {"method": "r²SCAN+rVV10", "program": "dft", "energy_above_hull_meV_per_atom": 96, "magnetic_order": "ferromagnetic", "kind_of_order_is_decided_in_this_method": false}, "notes_on_the_results": {"notes": ["By Löwdin's projections, Al's p orbital along the axis of Vzz holds 0.60 electrons, and the two across it 0.62 each on average. These counts move charge from anions to cations, so they compare only between sites with like neighbours, and to about 0.03 electron. In our tests an imbalance of under 0.2 electron followed the gradient poorly.", "At Ag1, Ag2, Sn and Te, a coarser mesh of k-points may change the gradient by up to a quarter, or by 0.04 × 10²¹ V/m² where it is small.", "Where the asymmetry is near 1, Vzz's sign and axis say little.", "The remaining notes are on the crystal's structure and ground state.", "The magnetic order is undecided, since no order with opposed spins was tried. DFT often gives a metal weak moments that the real one lacks, so this one's may not be real."]}, "run_times": {"this_property": ["r²SCAN+rVV10 single point with electric field gradients, 2 runs (8 atoms, spin-polarised): 2.1 min (800 k-points) and 4.4 min (1,600 k-points) on 16 vCPUs (AMD EPYC).", "r²SCAN+rVV10 single point (8 atoms, 432 k-points, spin-polarised): 75 s on 16 vCPUs (AMD EPYC).", "Together these used 2.1 vCPU-hours."]}}